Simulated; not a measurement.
{"formula": "Ba4FeRuO8", "space_group": "Cmmm", "property": "orbital make-up of the electronic states", "method": {"name": "r²SCAN+U (U = 2.5 eV on Fe), with Löwdin's projections of the states", "program": "our DFT code", "known_error": "In our tests on eleven compounds of Cr to Ni, VASP's U, which acts on other orbitals than our DFT code's, gave the d states 1 to 9 points more of the valence edge, in one made the lowest empty state another band's, and moved the d states' centre up by up to 0.4 eV and the anion's p down by up to 0.6 in the five where those were compared, while another choice of orbitals often changes a share by 10 to 60% of itself."}, "notes": ["Our DFT code projects the states on free atoms' orbitals, made orthogonal by Löwdin's method, and our own script averages over energy, so counts and shares are approximate.", "A shell's centre is the mean energy of the middle 80% of its filled states, over all its element's atoms, and its marks are the means around their 10% and 90% points. Its count includes its share of the bonds, so a formally empty shell has one too.", "What a shell has below the lowest energy that is counted, as in the 2s bands of N, O and F, is left out, so its count can be short.", "Energies are from the valence-band top, and states are counted down to −12 eV, or −17 for Ba 5p. A shell may have gaps between its marks, so its centre is a mean and needn't be a level. Weight in a distant band can pull a mark far out, and the centre too.", "The U lowers the filled states of the shell that it acts on and raises the empty ones, so these figures depend on its size.", "The shares of the highest filled and the lowest empty state are means over any states that are degenerate with them. Those within 0.3 eV can differ, since a flatter band nearby can outweigh that state.", "The rest of the states lies in shells that aren't named, such as most elements' outer s, or in no orbital, as between the atoms. Most metals' empty p shells aren't projected on, so their neighbours' counts and shares take in part of that weight.", "The empty d shell of Ba is projected on for the shares, and not for the counts.", "The d shell of Ba is wide enough to take in part of the neighbours' states, so its weight in the filled states can be too high.", "These states are calculated without spin–orbit coupling, which would split Ba 5p.", "The remaining notes are on the crystal's structure and ground state.", "r²SCAN+U can choose the wrong magnetic order, or give one to a crystal that really has none."], "caution": "The crystal's structure or ground state is in some doubt; see the notes after the results.", "structure": {"cell": {"a": 5.717, "b": 13.232, "c": 5.722}, "sites": [["Ba", "4i", 0, 0.3552, 0], ["Ba", "4j", 0, 0.1434, 0.5], ["Fe", "2a", 0, 0, 0], ["Ru", "2c", 0.5, 0, 0.5], ["O", "4i", 0, 0.1508, 0], ["O", "4j", 0, 0.3494, 0.5], ["O", "8o", 0.2566, 0, 0.258]], "relaxed_in": "r²SCAN+U (U = 2.5 eV on Fe)", "starting_structure": "a guess, made by putting other elements into another crystal's structure, and relaxing or resizing it with learned potentials"}, "values": {"filled_shells": {"Ba 5p": {"electrons_per_atom": 5.9, "centre_eV": -10.99, "lower_mark_eV": -11.4, "upper_mark_eV": -9.9}, "Fe 3d": {"electrons_per_atom": 5.7, "centre_eV": -5.67, "lower_mark_eV": -6.9, "upper_mark_eV": -1.8}, "Ru 4d": {"electrons_per_atom": 5.6, "centre_eV": -3.96, "lower_mark_eV": -5.8, "upper_mark_eV": -0.2}, "O 2p": {"electrons_per_atom": 5.2, "centre_eV": -2.16, "lower_mark_eV": -5.1, "upper_mark_eV": -0.6}}, "shares_within_0.3_eV_of_the_valence_band_top_percent": {"O 2p": 62, "Ru 4d": 25, "Fe 3d": 4, "Ba 5d": 4, "the rest": 4}, "shares_within_0.3_eV_of_the_conduction_band_bottom_percent": {"Ru 4d": 58, "O 2p": 29, "Ba 5d": 5, "Fe 3d": 5, "the rest": 2}, "shares_of_the_highest_filled_state_percent": {"O 2p": 72, "Fe 3d": 14, "Ru 4d": 5, "Ba 5d": 3, "the rest": 6}, "shares_of_the_lowest_empty_state_percent": {"Ru 4d": 55, "O 2p": 26, "Fe 3d": 12, "Ba 5d": 4, "the rest": 3}}, "ground_state": {"method": "r²SCAN+U", "program": "our DFT code", "energy_above_hull_meV_per_atom": 0, "magnetic_order": "antiferromagnetic"}, "notes_on_the_results": {"notes": ["The highest energy at which Ba 5p holds most of the states is −10.59 eV, and the next band begins 3.45 eV above that.", "The remaining notes are on the crystal's structure and ground state.", "In its magnetic order, a distortion shifts atoms by up to 0.03 Å, which is averaged out in the structure that is given.", "The crystal has moments on Ru, which has no U, and in our tests on such compounds the gap in r²SCAN+U was typically a third of HSE06's.", "The ground state leaves out spin–orbit coupling, which is strong on Ru, and can change or remove the moments, and with them the order and any gap."]}, "run_times": {"this_property": ["Our DFT code, r²SCAN+U single point with density of states, 2 runs (28 atoms, 60 k-points, 480-point k-mesh for the density of states, spin-polarised): 8.5 to 9.5 min each on 16 vCPUs (AMD EPYC).", "Of these, the runs added for the analysis of the shells (methods run: r²SCAN+U) used 2.3 vCPU-hours.", "Of these, the runs added for the analysis of the band edges (methods run: r²SCAN+U) used 2.5 vCPU-hours.", "A calculation may also rest on runs that weren't added for it."]}}